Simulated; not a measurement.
{"formula": "La2CdPtO6", "space_group": "P2_1/c", "property": "refractive index and optical absorption", "method": {"name": "r²SCAN by independent particles, moved to HSE06's gap, without excitons, local fields, phonons or spin–orbit coupling", "program": "dft", "known_error": "In our tests on 54 crystals with direct gaps over 1.2 eV, it missed the refractive index measured below the gap by 3% on average, while Abbe numbers were about a quarter too high, and absorption near the edge was often only half the measured."}, "notes": ["If p, d or f levels of Pt form a band edge, spin–orbit coupling mixes them, which can brighten a weak or forbidden transition, though not one that parity forbids, and can shrink the spread between polarisations. r²SCAN misplaces the f levels of La, so the transitions from or to them are unreliable.", "If this gap lies between the filled and the empty d levels of Pt, excitations within that shell can absorb light far below it.", "The onsets share the error of HSE06's gap. We have no test on such crystals, and in our tests on nine compounds of Pd, Pt or Ir without moments, none an oxide, fluoride or chloride, HSE06 missed the measured gap by 0.3 eV on average, either way.", "Coordinates of k are in the reciprocal axes of the conventional cell.", "The remaining notes are on the crystal's structure and ground state.", "The gap of an oxide of Zn, Cd, In or tetravalent Sn in r²SCAN is often half the real one.", "With spin–orbit coupling a gap in r²SCAN is usually too narrow, so it needn't be nearer the real one than the gap without."], "caution": "Some of these results are doubtful; see the notes after them.", "values": {"refractive_index_at_long_wavelengths": 2.25, "electronic_permittivity": 5.05, "refractive_index_at_589_nm": 2.32, "refractive_index_at_589_nm_by_polarisation": {"at 52° from c": 2.29, "at 17° from a": 2.33, "along b": 2.35}, "birefringence_at_long_wavelengths": 0.048, "birefringence_at_589_nm": 0.054, "abbe_number": 22, "onset_of_direct_absorption_at_1_per_μm_eV": 3.72, "onset_above_band_gap_eV": 0.45, "onset_of_direct_absorption_at_10_per_μm_eV": 4.07, "direct_absorption_at_589_nm_per_μm": 0, "efficiency_of_an_ideal_solar_cell_0.5_μm_thick_by_direct_absorption_percent": 0.8}, "structure": {"cell": {"a": 5.648, "b": 5.981, "c": 9.864, "beta": 124.74}, "sites": [["La", "4e", 0.2674, 0.0631, 0.7488], ["Cd", "2a", 0, 0, 0], ["Pt", "2d", 0.5, 0, 0.5], ["O", "4e", 0.1534, 0.0438, 0.2649], ["O", "4e", 0.258, 0.6833, 0.0522], ["O", "4e", 0.3868, 0.2144, 0.0626]], "relaxed_in": "r²SCAN", "starting_structure": "a calculated one from the Alexandria database"}, "ground_state": {"method": "r²SCAN", "program": "dft", "energy_above_hull_meV_per_atom": 0, "magnetic_order": "none"}, "notes_on_the_results": {"notes": ["Every transition is moved up by 1.19 eV, which makes the least direct gap 3.27 eV, as in HSE06. That is also its band gap.", "The transition across r²SCAN's least direct gap, at the zone-boundary point k = (0.5, 0.5, −0.5), is forbidden or nearly so: its Kane energy 2|p|²/m is under 0.01 eV. No transition at that point up to 3.0 eV higher has a mean Kane energy of 1 eV.", "Direct absorption that is under 1 per μm, but can still matter in a thick piece, begins at the least direct gap of 3.27 eV.", "Some polarisation reaches 1 per μm at 3.67 eV, and at 3.78 eV all of them do, a spread of 0.11 eV. The first polarisation lies along b and the last nearly perpendicular to the bc plane, 90° apart.", "Up to 10 eV, the mean ε₂, smoothed by 0.1 eV, has peaks of 5.4 at 5.4 eV and 6.0 at 7.3 eV.", "Spin–orbit coupling, which is left out, narrows the least direct gap by 0.09 eV, and may move the onsets by as much."]}, "run_times": {"this_property": ["HSE06 single point with band energies (20 atoms, 36 k-points, bands at 6 k-points): 37 s on 16 vCPUs (Intel Xeon).", "r²SCAN single point with independent-particle optics (20 atoms, 72 k-points, 36-point k-mesh for the optics, 214 bands, k·p interpolation between the k-points): 2.2 min on 4 vCPUs (Intel Xeon).", "r²SCAN single point with independent-particle optics (20 atoms, 72 k-points, 1 k-point for the optics, 87 empty bands): 54 s on 4 vCPUs (Intel Xeon).", "Together these used 22 vCPU-minutes."]}}